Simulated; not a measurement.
{"formula": "YSn4", "space_group": "Imma", "property": "relaxed structure and formation energy", "method": {"name": "r²SCAN", "program": "dft", "known_error": "On alloys and other crystals with few anions or none in our tests, it missed measured formation enthalpies by 0.05 eV per atom and volumes by 1.5% on average. Its competing phases and elements may have used any of our builds. Put on one zero, their energies agreed within 0.13 meV per atom in nine of ten, but about one magnetic run in fifty ended in another state."}, "notes": ["The values with spin–orbit coupling rest on a further run, with no atom moved. All the others leave it out.", "The hull is built from a list of measured and predicted phases of these elements, in the same method. Most of those were relaxed by a learned potential and then loosely by DFT, which in a few left the potential's cell as it was.", "In our tests the cohesive energies of 22 transition metals missed by 0.4 eV per atom on average, and a compound carries its elements' errors in proportion.", "The states at the Fermi level are averaged over about 0.1 eV.", "A label such as Sn1 counts that element's sites, in the structure's order.", "The formation energy is relative to hcp Y (ferromagnetic in r²SCAN, unlike the real metal; the moments lower that metal by about 40 meV per Y atom) and grey Sn.", "Our list of phases has no other structure of this formula, so none was compared.", "r²SCAN puts grey tin, the reference for Sn, about 0.1 eV per atom too far below white tin, the metal (against the real difference in Mehl et al., arXiv:2010.07168). So a metal's formation energy can be about 0.1 eV too high for each Sn atom, as our fit to measured intermetallics also finds, with a wide scatter. That changes its energy above the hull only where elemental Sn is a competing phase."], "values": {"formation_energy_eV_per_atom": -0.275, "energy_above_hull_meV_per_atom": 109, "cohesive_energy_eV_per_atom": 3.71, "band_gap_eV": 0.0, "states_at_fermi_level_per_eV_per_atom": 0.41, "unenhanced_sommerfeld_coefficient_mJ_per_K2_per_mol_of_atoms": 0.96, "density_g_per_cm3": 7.01, "volume_Å3_per_atom": 26.7, "magnetic_order": "none", "formation_energy_with_spin_orbit_eV_per_atom": -0.273, "band_gap_with_spin_orbit_eV": 0.0, "states_at_fermi_level_with_spin_orbit_per_eV_per_atom": 0.42, "dimensions_of_bonding": 3, "is_polar": false, "nearest_neighbours_Å": {"Sn–Sn": 3.1, "Y–Sn": 3.22}, "neighbours": {"Y": "11 Sn (6 at 3.22, 4 at 3.38 and 1 at 3.44 Å)", "Sn1": "8 Sn (2 at 3.22, 4 at 3.29 and 2 at 3.55 Å) and 4 Y at 3.22 Å", "Sn2": "3 Y (2 at 3.22 and 1 at 3.44 Å) and 8 Sn (4 at 3.25 and 4 at 3.29 Å)", "Sn3": "7 Sn at 3.10 to 3.55 Å and 2 Y at 3.38 Å"}, "lowest_mixture_of_other_formulas": [{"formula": "Y2Sn5", "space_group": "Pmmn", "share_of_atoms": 0.7, "formation_energy_eV_per_atom": -0.549, "structure_is_by_analogy": true}, {"formula": "Sn", "share_of_atoms": 0.3}], "energy_above_that_mixture_meV_per_atom": 109}, "structure": {"cell": {"a": 4.492, "b": 6.441, "c": 18.457}, "sites": [["Y", "4e", 0, 0.25, 0.4101], ["Sn", "4a", 0, 0, 0], ["Sn", "4e", 0, 0.25, 0.5967], ["Sn", "8h", 0, 0.0096, 0.8079]], "relaxed_in": "r²SCAN", "before_relaxation": {"source": "a calculated one from the Alexandria database", "space_group": "Imma", "cell": {"a": 4.657, "b": 6.418, "c": 18.063}, "sites": [["Y", "4e", 0, 0.25, 0.41], ["Sn", "4a", 0, 0, 0], ["Sn", "4e", 0, 0.25, 0.5974], ["Sn", "8h", 0, 0.0057, 0.808]]}}, "notes_on_the_results": {"notes": ["DFT reaches this structure both by itself and after a learned potential has taken the relaxation's first steps. No distortion of lower symmetry was looked for, except any that an order of spins or orbitals brings, so the crystal may be unstable against one.", "No moments survive from a start with parallel spins."]}, "run_times": {"relaxation_and_ground_state": ["The learned potential PET-MAD, first guess at the structure, which DFT may not use (10 atoms): 11 s on 4 vCPUs (AMD EPYC).", "r²SCAN single point, 5 runs (10 atoms): from 11 s (120 k-points, light settings) to 23 s (384 k-points) on 4 vCPUs (AMD EPYC), summing to 77 s.", "r²SCAN relaxation, 3 runs (10 atoms): from 11 s (128 k-points, 6 steps) to 25 s (200 k-points, 10 steps) on 16 vCPUs (AMD EPYC), summing to 54 s.", "r²SCAN relaxation, 2 runs (10 atoms): 11 s (48 k-points, 5 steps) and 19 s (60 k-points, 6 steps) on 4 vCPUs (AMD EPYC).", "r²SCAN single point with band energies (10 atoms, 200 k-points, bands at 164 k-points): 10 s on 16 vCPUs (AMD EPYC).", "r²SCAN single point with density of states (10 atoms, 100 k-points, 800-point k-mesh for the density of states): 12 s on 16 vCPUs (AMD EPYC).", "r²SCAN+SOC single point with density of states (10 atoms, 100 k-points, 800-point k-mesh for the density of states): 28 s on 16 vCPUs (AMD EPYC).", "Together these used 36 vCPU-minutes."]}}